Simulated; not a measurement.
{"formula": "InNb4S8", "space_group": "P6_3/mmc", "property": "optical response and colour of a metal", "method": {"name": "r²SCAN", "program": "dft", "known_error": "In our tests on 21 metals, its reflectance near 633 nm missed the measured one by 4 percentage points in the median, but by 19 to 28 in copper, TiN and AuAl₂, and in an earlier test by 38 in VN."}, "notes": ["The spectrum is that of independent particles, without local fields or spin–orbit coupling. The free electrons' damping isn't calculated, but taken as 0.1 eV. The transitions between bands are smeared by 0.1 eV, and their lifetimes, which would smooth peaks and dips, are left out.", "A reflectance is a flat surface's at normal incidence, and the colour is that of its mirror reflection in daylight. They and ε are means over polarisations. The film is free-standing and has that mean ε, and the sunlight is AM1.5G. The sphere is far smaller than the wavelength, and a value for a range is a mean over photon energy.", "The lowest plasmon is taken as the first energy at which ε₁ rises through zero with an ε₂ under 2, or under 5 if that zero is sharp. The strongest peak of energy loss can lie far higher. Over 8 eV ε₁ often grazes zero, so the plasmon can be many eV wide, and another zero could have counted. Its energy hasn't been tested against measurement."], "caution": "The crystal's structure or ground state is in some doubt; see the notes after the results.", "values": {"unscreened_plasma_energy_of_free_electrons_eV": 2.06, "least_unscreened_plasma_energy_over_polarisations_eV": 1.95, "polarisation_of_plasmon_and_onset": "none, as they are those of the mean ε", "lowest_plasmon_eV": 20.45, "interband_onset_eV": null, "reflectance_percent": {"450 nm": 37, "550 nm": 34, "633 nm": 33, "650 nm": 33}, "permittivity_at_633_nm": {"ε1": 13, "ε2": 4.5}, "interband_ε2": {"0.5 eV": 7.7, "0.75 eV": 13, "1 eV": 5.6, "1.25 eV": 2.4, "1.5 eV": 1.6, "2 eV": 5.0, "3 eV": 11, "5 eV": 12}, "colour_CIELAB": {"L*": 65, "a*": 0, "b*": -5, "C*": 5}, "sunlight_absorbed_by_an_opaque_piece_percent": 68, "daylight_through_a_10_nm_film_percent": 45, "width_of_hyperbolic_range_eV": 0.0, "absorption_of_a_small_sphere_in_water_um2_per_um3": {"400 to 700 nm": 6.5, "700 to 1350 nm": 4.8}, "mean_interband_ε2_from_800_to_2500_nm": 6.2}, "structure": {"cell": {"a": 6.742, "c": 13.124}, "sites": [["In", "2a", 0, 0, 0], ["Nb", "2b", 0, 0, 0.25], ["Nb", "6h", 0.4934, 0.9868, 0.25], ["S", "4f", "1/3", "2/3", 0.129], ["S", "12k", 0.1692, 0.3384, 0.6325]], "relaxed_in": "r²SCAN", "starting_structure": "a guess, made by putting other elements into another crystal's structure, and relaxing or resizing it with learned potentials"}, "ground_state": {"method": "r²SCAN", "program": "dft", "energy_above_hull_meV_per_atom": 0, "magnetic_order": "none"}, "notes_on_the_results": {"notes": ["The free electrons' plasma energy is 2.06 eV (2.1 across c and 2.0 along c). The mean ε₁ first rises through zero at 0.54 eV, but with an ε₂ of 10 that is too damped to count as a plasmon. The lowest zero that is sharp, or has little loss, is the plasmon at 20.45 eV.", "Up to 8 eV, the mean ε₂ of the transitions between bands has local peaks of 13 at 0.8 eV, 11 at 2.7 eV and 13 at 4.8 eV. It is already over 1 at 0.3 eV, the lowest energy that is looked at, so no onset is given. A clear window, in which it stays under 1 just above the plasmon, is looked for only where the plasmon lies under 5 eV.", "At 633 nm, by axis, ε is 16 + 4.9i across c and 6.1 + 3.8i along c. Depending on the polarisation, it reflects 38% across c and 23% along c, a contrast of 15 points.", "Between 0.5 and 5 eV, a small sphere of it in water absorbs with its most prominent peak at 3.62 eV, where its cross-section for each volume is 33 μm² per μm³ and ε is 0.15 + 6.6i for the polarisation that absorbs most. The sphere's plasmon needs ε₁ near −3.5 and a small ε₂.", "From 5.95 eV to 6.34 eV, ε₁ is negative for one polarisation and positive for another, and that is the widest of several such stretches. But to count as hyperbolic it has to be larger in size than ε₂ in both, and no such range is 0.05 eV wide. Within that stretch it comes nearest at 6.24 eV, where ε is −0.87 + 8.0i across c and 2.0 + 15i along c.", "The remaining notes are on the crystal's structure and ground state.", "Learned potentials relaxed some other structures of this formula and put them higher, and DFT didn't calculate them, so one may still be lower."]}, "run_times": {"this_property": ["r²SCAN single point with independent-particle optics (26 atoms, 196 k-points, 302 bands, k·p interpolation between the k-points): 1.7 min on 16 vCPUs (AMD EPYC)."]}}